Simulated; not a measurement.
{"formula": "Y4RuGe8", "space_group": "Pmm2", "property": "optical response and colour of a metal", "method": {"name": "r²SCAN", "program": "dft", "known_error": "In our tests on 21 metals, its reflectance near 633 nm missed the measured one by 4 percentage points in the median, but by 19 to 28 in copper, TiN and AuAl₂, and in an earlier test by 38 in VN."}, "notes": ["The spectrum is that of independent particles, without local fields or spin–orbit coupling. The free electrons' damping isn't calculated, but taken as 0.1 eV. The transitions between bands are smeared by 0.1 eV, and their lifetimes, which would smooth peaks and dips, are left out.", "A reflectance is a flat surface's at normal incidence, and the colour is that of its mirror reflection in daylight. They and ε are means over polarisations. The film is free-standing and has that mean ε, and the sunlight is AM1.5G. The sphere is far smaller than the wavelength, and a value for a range is a mean over photon energy. The dip is the lowest clear local minimum from 390 to 750 nm, and its place is only rough.", "The lowest plasmon is taken as the first energy at which ε₁ rises through zero with an ε₂ under 2, or under 5 if that zero is sharp. The strongest peak of energy loss can lie far higher. Over 8 eV ε₁ often grazes zero, so the plasmon can be many eV wide, and another zero could have counted. Its energy hasn't been tested against measurement."], "values": {"unscreened_plasma_energy_of_free_electrons_eV": 3.63, "least_unscreened_plasma_energy_over_polarisations_eV": 1.68, "polarisation_of_plasmon_and_onset": "along a", "lowest_plasmon_eV": 16.05, "interband_onset_eV": null, "reflectance_percent": {"450 nm": 44, "550 nm": 44, "633 nm": 49, "650 nm": 50}, "permittivity_at_633_nm": {"ε1": -0.45, "ε2": 14}, "dip_in_reflectance": {"wavelength_nm": 460, "reflectance_percent": 44}, "interband_ε2": {"0.5 eV": 78, "0.75 eV": 53, "1 eV": 36, "1.25 eV": 23, "1.5 eV": 17, "2 eV": 14, "3 eV": 15, "5 eV": 9.6}, "plasmonic_quality_−ε1/ε2_at_633_nm": 0.03, "colour_CIELAB": {"L*": 73, "a*": 2, "b*": 1, "C*": 2}, "sunlight_absorbed_by_an_opaque_piece_percent": 43, "daylight_through_a_10_nm_film_percent": 32, "width_of_hyperbolic_range_eV": 0.0, "absorption_of_a_small_sphere_in_water_um2_per_um3": {"400 to 700 nm": 16, "700 to 1350 nm": 6.7}, "mean_interband_ε2_from_800_to_2500_nm": 38}, "structure": {"cell": {"a": 3.971, "b": 4.147, "c": 16.412}, "sites": [["Y", "1a", 0, 0, 0], ["Y", "1b", 0, 0.5, 0.4899], ["Y", "1c", 0.5, 0, 0.2064], ["Y", "1d", 0.5, 0.5, 0.7008], ["Ru", "1a", 0, 0, 0.7874], ["Ge", "1a", 0, 0, 0.3516], ["Ge", "1a", 0, 0, 0.6395], ["Ge", "1b", 0, 0.5, 0.153], ["Ge", "1b", 0, 0.5, 0.8653], ["Ge", "1c", 0.5, 0, 0.5425], ["Ge", "1c", 0.5, 0, 0.8678], ["Ge", "1d", 0.5, 0.5, 0.0533], ["Ge", "1d", 0.5, 0.5, 0.3452]], "relaxed_in": "r²SCAN", "starting_structure": "a calculated one from the Alexandria database"}, "ground_state": {"method": "r²SCAN", "program": "dft", "energy_above_hull_meV_per_atom": 72, "magnetic_order": "none"}, "notes_on_the_results": {"notes": ["The free electrons' plasma energy is 3.63 eV (4.7 along a, 3.8 along b and 1.7 along c). The plasmon is given for light polarised along a, where the crystal conducts best. That polarisation's ε₁ first rises through zero at 2.15 eV, but with an ε₂ of 13 that is too damped to count as a plasmon. The lowest zero that is sharp, or has little loss, is the plasmon at 16.05 eV.", "For light polarised along a, the ε₂ of the transitions between bands is already over 1 at 0.3 eV, the lowest energy that is looked at, so no onset is given. A clear window, in which it stays under 1 just above the plasmon, is looked for only where the plasmon lies under 5 eV.", "At 633 nm, by axis, ε is −2.9 + 14i along a, 0.87 + 14i along b and 0.72 + 15i along c. Depending on the polarisation, it reflects 52% along a, 46% along b and 48% along c, a contrast of 6 points.", "The absorption of a small sphere of it in water has no strong, clear peak between 0.5 and 5 eV, but rises to 55 μm² per μm³ by 5 eV. The sphere's plasmon needs ε₁ near −3.5 and a small ε₂.", "From 3.41 eV to 4.40 eV, ε₁ is negative for one polarisation and positive for another, and that is the widest of several such stretches. But to count as hyperbolic it has to be larger in size than ε₂ in both, and no such range is 0.05 eV wide. Within that stretch it comes nearest at 4.16 eV, where ε is −3.4 + 12i along a, 1.1 + 11i along b and −0.92 + 11i along c."]}, "run_times": {"this_property": ["r²SCAN single point with independent-particle optics (13 atoms, 224 k-points, 112-point k-mesh for the optics, 192 bands, k·p interpolation between the k-points): 5.7 min on 4 vCPUs (Intel Xeon)."]}}